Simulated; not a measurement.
{"formula": "Ca2V3O8", "space_group": "P6_3", "property": "altermagnetism and spin splitting", "method": {"name": "r²SCAN+U (U = 1 eV on V)", "program": "dft", "known_error": "Its classing of a given order agreed with a second analysis for all 137 antiferromagnets in our tests, so it is as sure as the calculated order and structure."}, "notes": ["The remaining notes are on the crystal's structure and ground state.", "r²SCAN+U can choose the wrong magnetic order, or give one to a crystal that really has none.", "A U can give moments to a compound with one d electron that really has none, as it does the metal SrVO₃, and VO₂, whose ions really pair."], "caution": "The crystal's structure or ground state is in some doubt; see the notes after the results.", "values": {"is_altermagnet": false, "largest_spin_moment_within_a_sphere_μB": 0.76, "best_other_order_less_best_altermagnet_meV_per_magnetic_atom": -2.1}, "structure": {"cell": {"a": 5.962, "c": 10.506}, "sites": [["Ca", "2b", "1/3", "2/3", 0], ["Ca", "2b", "1/3", "2/3", 0.4158], ["V", "6c", 0.1484, 0.3265, 0.6904], ["O", "2a", 0, 0, 0.091], ["O", "2b", "1/3", "2/3", 0.7876], ["O", "6c", 0.0429, 0.5347, 0.589], ["O", "6c", 0.137, 0.8284, 0.2832]], "relaxed_in": "r²SCAN+U (U = 1 eV on V)", "starting_structure": "a calculated one from the Alexandria database"}, "ground_state": {"method": "r²SCAN+U", "program": "dft", "energy_above_hull_meV_per_atom": 129, "magnetic_order": "antiferromagnetic"}, "notes_on_the_results": {"notes": ["In the calculated order, spins are opposed in 2/3 of the V–V pairs at 2.92 Å and in none at 3.05 Å. The real crystal's pattern can be another.", "It isn't an altermagnet, since a translation takes one spin's atoms to the other's, which makes the two spins' bands the same at every k-point. Of the orders that were searched, the best altermagnet lies 2.1 meV per V higher. That compares the best order of each sort on the structure and k-points of the search's rougher runs, and so leaves out what each gains by relaxing.", "The remaining notes are on the crystal's structure and ground state.", "Another structure of this formula, one from the Materials Project in space group C2/m, lies 106 meV per atom below the crystal."]}}